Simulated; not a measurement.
{"formula": "TaIr3", "space_group": "P6_3/mmc", "property": "electric field gradients and quadrupole couplings", "method": {"name": "r²SCAN", "program": "dft", "known_error": "These runs use's own PAW data, which differ from the ground state's."}, "notes": ["The gradients are for atoms at rest. Vzz is the tensor's principal value of largest size. A coupling is the size of eQVzz/h, for the isotope's tabulated quadrupole moment Q (Stone, IAEA, INDC(NDS)-0833, 2021).", "Spin–orbit coupling is left out, which can move the gradients at and beside Ta and Ir. In our tests it moved some heavy elements' by next to nothing, and Bi's in Bi₂Se₃ by over half."], "caution": "Some of these results are doubtful; see the notes after them.", "values": {"sites": {"Ta": {"Vzz_1e21_V_per_m2": -6.91, "asymmetry": 0.0, "isotope": "181Ta", "quadrupole_coupling_size_MHz": 529, "highest_NQR_line_MHz": 113}, "Ir": {"Vzz_1e21_V_per_m2": -11.8, "asymmetry": 0.48, "Vzz_axis": "along c", "isotope": "191Ir", "quadrupole_coupling_size_MHz": 233, "highest_NQR_line_MHz": 121}}}, "structure": {"cell": {"a": 5.54, "c": 4.455}, "sites": [["Ta", "2c", "1/3", "2/3", 0.25], ["Ir", "6h", 0.8359, 0.6718, 0.25]], "relaxed_in": "r²SCAN", "starting_structure": "a calculated one from the Materials Project"}, "ground_state": {"method": "r²SCAN", "program": "dft", "energy_above_hull_meV_per_atom": 15, "magnetic_order": "none"}, "notes_on_the_results": {"notes": ["By Löwdin's projections in the DFT code, Ir's d orbitals hold 7.88 electrons, and dxy + dx²−y² − (dxz + dyz)/2 − dz² is 0.00, with z along the axis of Vzz. These counts move charge from anions to cations, so they compare only between sites with like neighbours, and to about 0.03 electron. A positive imbalance makes Vzz more positive, but uneven p orbitals, which aren't counted, often outweigh it.", "The gradient at Ir is less sure than the known error says.", "At Ta, a coarser mesh of k-points may change the gradient by up to a quarter, or by 0.04 × 10²¹ V/m² where it is small.", "The remaining notes are on the crystal's structure and ground state.", "The crystal lies 15 meV per atom above another structure of this formula, a measured one (COD 1538001) in space group Pm-3m."]}, "run_times": {"this_property": ["r²SCAN single point with electric field gradients (8 atoms, 4,050 k-points): 58 s on 4 vCPUs (Intel Xeon).", "r²SCAN single point with electric field gradients on a coarser k-mesh as a check (8 atoms, 2,016 k-points): 54 s on 4 vCPUs (Intel Xeon).", "r²SCAN single point (8 atoms, 891 k-points): 14 s on 4 vCPUs (AMD EPYC).", "Together these used 8.4 vCPU-minutes."]}}